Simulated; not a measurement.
{"formula": "Cr3Sb(PO4)6", "space_group": "P1", "property": "Mössbauer parameters", "of": {"nucleus": "121Sb"}, "method": {"name": "r²SCAN", "program": "dft", "known_error": "In our tests its isomer shifts missed 16 measured ones by 0.5 mm/s on average, and its quadrupole couplings missed 83 measured ones of various elements, three of them Sb's, by 10% in the median."}, "notes": ["The parameters are for atoms at rest. Velocities are for the γ ray of 37.13 keV. They are calculated without the U, on the structure and in the magnetic order that r²SCAN+U gave. The coupling is eQVzz, for the ground level's tabulated quadrupole moment Q of −543 mb (Stone, IAEA, INDC(NDS)-0833, 2021).", "The hyperfine field rests on the calculated magnetic order, leaves out its orbital and dipolar parts, and isn't given as a value. At Sb in Pd₂MnSb it was 15% too large (Phys. Rev. C 13, OSTI 7362589).", "The isomer shift is against InSb, from the density at the nucleus by a straight line that is fitted to the measured shifts of 16 sites. In our tests that line put InSb itself at +0.47 mm/s, and not at zero. How well it ranks similar crystals hasn't been tested.", "Spin–orbit coupling is left out, which can move the gradients at and beside Sb. In our tests it moved some heavy elements' by next to nothing, and Bi's in Bi₂Se₃ by over half.", "The gradients are those of the magnetic state, whose order, uneven filling of the orbitals or slight distortion can give a site a gradient or an asymmetry that the structure's symmetry forbids.", "Where the asymmetry is near 1, the signs and Vzz's axis say little.", "The remaining notes are on the crystal's structure and ground state.", "r²SCAN+U can choose the wrong magnetic order, or give one to a crystal that really has none.", "With a U, an order of the d orbitals can distort a crystal far more than it really does."], "caution": "The crystal's structure or ground state is in some doubt; see the notes after the results.", "structure": {"cell": {"a": 8.202, "b": 8.21, "c": 8.653, "alpha": 61.77, "beta": 61.89, "gamma": 60.07}, "sites": [["Cr", "1a", 0, 0, 0], ["Cr", "1a", 0.213, 0.2155, 0.3613], ["Cr", "1a", 0.4929, 0.4958, 0.5169], ["Sb", "1a", 0.7094, 0.7089, 0.8754], ["P", "1a", 0.1113, 0.3819, 0.6902], ["P", "1a", 0.3198, 0.8935, 0.1872], ["P", "1a", 0.3801, 0.8196, 0.6893], ["P", "1a", 0.6032, 0.3166, 0.1926], ["P", "1a", 0.8191, 0.1121, 0.6883], ["P", "1a", 0.8899, 0.6037, 0.1904], ["O", "1a", 0.0914, 0.4556, 0.217], ["O", "1a", 0.1281, 0.1895, 0.8488], ["O", "1a", 0.1663, 0.3512, 0.5097], ["O", "1a", 0.1789, 0.874, 0.1336], ["O", "1a", 0.1882, 0.832, 0.8465], ["O", "1a", 0.24, 0.0936, 0.2121], ["O", "1a", 0.2515, 0.467, 0.6683], ["O", "1a", 0.3481, 0.7322, 0.3656], ["O", "1a", 0.3477, 0.9805, 0.5087], ["O", "1a", 0.4564, 0.2414, 0.2101], ["O", "1a", 0.4686, 0.6166, 0.6645], ["O", "1a", 0.5203, 0.8821, 0.0295], ["O", "1a", 0.5356, 0.8455, 0.7213], ["O", "1a", 0.55, 0.3512, 0.3724], ["O", "1a", 0.5741, 0.517, 0.034], ["O", "1a", 0.6144, 0.2491, 0.6751], ["O", "1a", 0.7291, 0.5499, 0.3651], ["O", "1a", 0.8126, 0.1703, 0.1507], ["O", "1a", 0.8447, 0.1287, 0.8449], ["O", "1a", 0.8478, 0.8972, 0.7221], ["O", "1a", 0.871, 0.813, 0.1493], ["O", "1a", 0.8853, 0.5743, 0.0284], ["O", "1a", 0.8976, 0.5376, 0.7211], ["O", "1a", 0.9768, 0.1652, 0.5069]], "relaxed_in": "r²SCAN+U (U = 1 eV on Cr)", "starting_structure": "a calculated one from the Materials Project"}, "values": {"sites": {"Sb": {"isomer_shift_mm_per_s": 9.64, "quadrupole_coupling_mm_per_s": -0.61, "Vzz_1e21_V_per_m2": 1.4, "asymmetry": 0.94, "Vzz_axis": "towards a neighbouring O", "contact_hyperfine_field_T": null}}}, "ground_state": {"method": "r²SCAN+U", "program": "dft", "energy_above_hull_meV_per_atom": 48, "magnetic_order": "ferromagnetic"}, "notes_on_the_results": {"notes": ["At Sb the calculation gives a contact hyperfine field of +4.6 T, counted as positive along the crystal's net spin moment.", "By Löwdin's projections, Sb's valence shell holds 0.92 s and 1.65 p electrons, of which the p orbital along the axis of Vzz holds 0.55 electrons, and the two across it 0.55 each on average. These counts move charge from anions to cations, so they compare only between sites with like neighbours, and to about 0.03 electron. In our tests an imbalance of under 0.2 electron followed the gradient poorly. In a few test crystals an s electron was worth about −19 mm/s of shift, and a p electron +1.", "The remaining notes are on the crystal's structure and ground state.", "The crystal's relaxation moved far from the starting structure.", "The crystal's relaxation began in space group R3 with 34 atoms in the primitive cell, and didn't keep that symmetry.", "The electrons with a U may settle in several states, and this is the lowest that a search found in this cell.", "In our tests on oxides of tetravalent or pentavalent Cr, so narrow a gap in r²SCAN with a U was typically a quarter of HSE06's. So it may be several times too narrow, though the only one that we could set against measurement was too wide."]}, "run_times": {"this_property": ["r²SCAN single point, 3 runs (34 atoms, spin-polarised): from 50 s (3×3×3 k-mesh) to 3.3 min (120 k-points) on 16 vCPUs (AMD EPYC), summing to 6.9 min.", "r²SCAN single point with electric field gradients (34 atoms, 120 k-points, spin-polarised): 2.5 min on 16 vCPUs (AMD EPYC).", "Together these used 2.5 vCPU-hours."]}}